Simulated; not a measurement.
{"formula": "BaMgGe", "space_group": "P4/nmm", "property": "Seebeck coefficient against doping and temperature", "of": {"carriers": "holes"}, "method": {"name": "Boltzmann equation at a constant relaxation time, on r²SCAN's bands with spin–orbit coupling", "program": "The DFT code and BoltzTraP2 26.3.1", "known_error": "In our tests on six undoped semimetals at 300 K, it had the wrong sign in four, and missed the measured coefficients by 9 to 177 μV/K. In later tests with the DFT code on ScAs and WSi₂, whose bands overlap by over 1 eV, it had the right signs, and missed their small coefficients by up to 7 μV/K. Our only test on a doped crystal whose bands overlap by over 0.1 eV in r²SCAN was Cu₃SbSe₄, which is really a semiconductor, and there it missed measured coefficients by up to 340 μV/K."}, "notes": ["BoltzTraP2 interpolated the bands from 458 k-points that symmetry leaves distinct, and misses further points near the edges by about 2 meV.", "Each mass is that of one parabolic band with as many holes and the same conductivity or Seebeck coefficient. Those are of the holes alone, and count the undoped crystal's own among them.", "The values without an axis are for grains of all orientations side by side.", "While one sign of carrier conducts, the coefficient depends on how the relaxation time changes with energy, and not on its length. The second set of values has scattering in proportion to the density of states, which in doped crystals missed measurements by more, nearly always falling short, and sometimes had the wrong sign. Among undoped semimetals it had the measured sign in CoSi, NbP, NbAs, TaAs and ScAs, but on r²SCAN's bands not in Fe₂VAl.", "Doping only moves the Fermi level in the static crystal's bands, which is crude at 10²¹ per cm³. Phonon drag and polarons are left out, and whether the crystal can be so doped or so heated isn't calculated."], "caution": "Some of these results are doubtful; see the notes after them.", "structure": {"origin_choice": 2, "cell": {"a": 4.675, "c": 7.899}, "sites": [["Ba", "2c", 0.25, 0.25, 0.3379], ["Mg", "2a", 0.75, 0.25, 0], ["Ge", "2c", 0.25, 0.25, 0.795]], "relaxed_in": "r²SCAN", "starting_structure": "a measured one from the Crystallography Open Database"}, "values": {"net_doping_per_cm3": [1e+18, 1e+19, 1e+20, 1e+21], "seebeck_coefficient_microvolt_per_K": {"300 K": [14, 14, 16, 21], "600 K": [24, 25, 30, 34], "900 K": [29, 29, 37, 47]}, "seebeck_coefficient_with_scattering_by_density_of_states_microvolt_per_K": {"300 K": [7, 7, 9, -1], "600 K": [5, 5, 9, -1], "900 K": [0, 1, 4, -4]}, "seebeck_coefficient_by_axis_microvolt_per_K": {"a": {"300 K": [18, 19, 20, 22], "600 K": [32, 32, 37, 37], "900 K": [39, 40, 47, 50]}, "c": {"300 K": [-10, -11, -12, -19], "600 K": [-24, -24, -24, -24], "900 K": [-40, -40, -39, -23]}}, "conductivity_over_relaxation_time_1e18_per_ohm_m_s": {"300 K": [25, 25, 27, 55], "600 K": [26, 26, 28, 54], "900 K": [28, 28, 29, 52]}, "conductivity_over_relaxation_time_by_axis_1e18_per_ohm_m_s": {"a": {"300 K": [32, 32, 35, 80], "600 K": [34, 34, 37, 78], "900 K": [36, 36, 39, 74]}, "c": {"300 K": [11, 11, 10, 5.8], "600 K": [11, 11, 10, 6.2], "900 K": [11, 11, 10, 6.9]}}, "undoped_seebeck_coefficient_microvolt_per_K": {"300 K": 14, "600 K": 24, "900 K": 28}, "undoped_seebeck_coefficient_with_scattering_by_density_of_states_microvolt_per_K": {"300 K": 7, "600 K": 4, "900 K": 0}, "undoped_seebeck_coefficient_by_axis_microvolt_per_K": {"a": {"300 K": 18, "600 K": 32, "900 K": 39}, "c": {"300 K": -10, "600 K": -24, "900 K": -40}}, "undoped_conductivity_over_relaxation_time_1e18_per_ohm_m_s": {"300 K": 25, "600 K": 26, "900 K": 28}, "undoped_conductivity_over_relaxation_time_by_axis_1e18_per_ohm_m_s": {"a": {"300 K": 32, "600 K": 34, "900 K": 36}, "c": {"300 K": 11, "600 K": 11, "900 K": 11}}, "undoped_carriers_of_each_sign_per_cm3": {"300 K": 1.6e+20, "600 K": 1.7e+20, "900 K": 2e+20}, "fermi_level_below_the_valence_band_top_eV": {"300 K": [0.15, 0.16, 0.19, 0.45], "600 K": [0.15, 0.15, 0.19, 0.44], "900 K": [0.14, 0.15, 0.18, 0.42]}, "conductivity_mass_in_electron_masses": {"300 K": [0.34, 0.34, 0.35, 0.51], "600 K": [0.36, 0.36, 0.37, 0.53], "900 K": [0.39, 0.39, 0.4, 0.57]}, "seebeck_mass_in_electron_masses": {"300 K": [0.58, 0.58, 0.59, 0.7], "600 K": [0.62, 0.62, 0.63, 0.63], "900 K": [0.64, 0.64, 0.65, 0.65]}, "highest_power_factor_over_relaxation_time_1e10_W_per_m_K2_s": {"300 K": 2.4, "600 K": 7.1, "900 K": 12}, "doping_at_that_power_factor_per_cm3": {"300 K": 1e+21, "600 K": 7e+20, "900 K": 8e+20}, "seebeck_coefficient_at_that_power_factor_microvolt_per_K": {"300 K": 21, "600 K": 39, "900 K": 50}, "overlap_of_these_bands_eV": 0.34}, "ground_state": {"method": "r²SCAN", "program": "dft", "energy_above_hull_meV_per_atom": 0, "magnetic_order": "none"}, "notes_on_the_results": {"notes": ["The undoped crystal's own electrons and holes change the coefficient by 10 μV/K or more up to 10²⁰ per cm³ at 300 K, up to 10²⁰ at 600 K and up to 10²¹ at 900 K, and the second set's often at heavier doping and lower temperature too. Those values hang on the overlap, and on giving electrons and holes the same relaxation time. r²SCAN can close a real gap. HSE06 gives these bands no gap.", "The bands have an overlap of 0.34 eV, against an overlap of 0.42 eV without spin–orbit coupling. A narrow gap or an overlap can change much with the method, and these results with it.", "Within 0.3 eV of their top, the valence bands have maxima at a point near k = (0.06, 0, 0.5) (4 valleys) and at Z (one valley, 0.26 eV lower). Here k is in the reciprocal axes of the conventional cell. Valleys with a barrier of under 15 meV between them count as one.", "If the real crystal has a gap, even HSE06 may leave it too narrow or closed, since the structure was relaxed without one, which can move the bonds that set it.", "The undoped values hang on the overlap, and the coefficient above all on the assumption that electrons and holes have the same relaxation time.", "The highest power factor is sought among the dopings of 10¹⁷ to 10²¹ per cm³ that give the coefficient the carriers' own sign, and leave the Fermi level within 0.5 eV of the overlap. At 300 K it is still rising at one of those limits. At 300, 600 and 900 K its coefficient is under 100 μV/K in size, so the carriers' own conduction of heat would leave a poor thermoelectric.", "The remaining notes are on the crystal's structure and ground state.", "Learned potentials relaxed some other structures of this formula and put them higher, and DFT didn't calculate them, so one may still be lower."]}, "run_times": {"this_property": ["r²SCAN+SOC single point with band energies, 4 runs (6 atoms, 294 k-points): from 8 s (bands at 66 k-points) to 31 s (bands at 257 k-points) on 16 vCPUs (AMD EPYC), summing to 72 s.", "BoltzTraP2, band interpolation and Boltzmann transport (6 atoms, 8 bands, 458 irreducible k-points): 14 s on 4 vCPUs (Intel Xeon).", "BoltzTraP2, band interpolation and search for valleys (6 atoms, 8 bands, 458 irreducible k-points): 11 s on 4 vCPUs (Intel Xeon).", "Together these used 21 vCPU-minutes."]}}